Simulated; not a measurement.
{"formula": "Ta6NiRu5", "space_group": "Immm", "property": "optical response and colour of a metal", "method": {"name": "r²SCAN", "program": "dft", "known_error": "In our tests on 21 metals, its reflectance near 633 nm missed the measured one by 4 percentage points in the median, but by 19 to 28 in copper, TiN and AuAl₂, and in an earlier test by 38 in VN."}, "notes": ["The spectrum is that of independent particles, without local fields or spin–orbit coupling. The free electrons' damping isn't calculated, but taken as 0.1 eV. The transitions between bands are smeared by 0.1 eV, and their lifetimes, which would smooth peaks and dips, are left out.", "A reflectance is a flat surface's at normal incidence, and the colour is that of its mirror reflection in daylight. They and ε are means over polarisations. The film is free-standing and has that mean ε, and the sunlight is AM1.5G. The sphere is far smaller than the wavelength, and a value for a range is a mean over photon energy. The dip is the lowest clear local minimum from 390 to 750 nm, and its place is only rough.", "The lowest plasmon is taken as the first energy at which ε₁ rises through zero with an ε₂ under 2, or under 5 if that zero is sharp. The strongest peak of energy loss can lie far higher. Over 8 eV ε₁ often grazes zero, so the plasmon can be many eV wide, and another zero could have counted. Its energy hasn't been tested against measurement."], "values": {"unscreened_plasma_energy_of_free_electrons_eV": 4.3, "least_unscreened_plasma_energy_over_polarisations_eV": 4.14, "polarisation_of_plasmon_and_onset": "none, as they are those of the mean ε", "lowest_plasmon_eV": 16.49, "interband_onset_eV": null, "reflectance_percent": {"450 nm": 56, "550 nm": 52, "633 nm": 53, "650 nm": 53}, "permittivity_at_633_nm": {"ε1": 4.6, "ε2": 24}, "dip_in_reflectance": {"wavelength_nm": 580, "reflectance_percent": 51}, "interband_ε2": {"0.5 eV": 122, "0.75 eV": 52, "1 eV": 30, "1.25 eV": 22, "1.5 eV": 20, "2 eV": 23, "3 eV": 23, "5 eV": 14}, "colour_CIELAB": {"L*": 78, "a*": 1, "b*": -3, "C*": 3}, "sunlight_absorbed_by_an_opaque_piece_percent": 39, "daylight_through_a_10_nm_film_percent": 18, "width_of_hyperbolic_range_eV": 0.0, "absorption_of_a_small_sphere_in_water_um2_per_um3": {"400 to 700 nm": 9.5, "700 to 1350 nm": 5.4}, "mean_interband_ε2_from_800_to_2500_nm": 41}, "structure": {"cell": {"a": 4.241, "b": 6.873, "c": 12.761}, "sites": [["Ta", "4g", 0, 0.2504, 0], ["Ta", "8l", 0, 0.2494, 0.3351], ["Ni", "2b", 0, 0.5, 0.5], ["Ru", "2c", 0.5, 0.5, 0], ["Ru", "4i", 0, 0, 0.1589], ["Ru", "4j", 0.5, 0, 0.3284]], "relaxed_in": "r²SCAN", "starting_structure": "a calculated one from the Alexandria database"}, "ground_state": {"method": "r²SCAN", "program": "dft", "energy_above_hull_meV_per_atom": 97, "magnetic_order": "none"}, "notes_on_the_results": {"notes": ["The free electrons' plasma energy is 4.30 eV (4.1 along a, 4.5 along b and 4.2 along c). The mean ε₁ first rises through zero at 1.47 eV, but with an ε₂ of 20 that is too damped to count as a plasmon. The lowest zero that is sharp, or has little loss, is the plasmon at 16.49 eV.", "Up to 8 eV, the mean ε₂ of the transitions between bands has a local peak of 25 at 2.6 eV. It is already over 1 at 0.3 eV, the lowest energy that is looked at, so no onset is given. A clear window, in which it stays under 1 just above the plasmon, is looked for only where the plasmon lies under 5 eV.", "At 633 nm, by axis, ε is 3.4 + 28i along a, 4.0 + 14i along b and 6.4 + 30i along c. Depending on the polarisation, it reflects 57% along a, 44% along b and 57% along c, a contrast of 14 points by the unrounded values.", "The absorption of a small sphere of it in water has no strong, clear peak between 0.5 and 5 eV, but rises to 37 μm² per μm³ by 5 eV. The sphere's plasmon needs ε₁ near −3.5 and a small ε₂.", "From 2.75 eV to 3.65 eV, ε₁ is negative for one polarisation and positive for another, and that is the widest of several such stretches. But to count as hyperbolic it has to be larger in size than ε₂ in both, and no such range is 0.05 eV wide. Within that stretch it comes nearest at 3.42 eV, where ε is −1.6 + 21i along a, 4.7 + 26i along b and −3.5 + 20i along c."]}, "run_times": {"this_property": ["r²SCAN single point with independent-particle optics (12 atoms, 320 k-points, 160-point k-mesh for the optics, 208 bands, k·p interpolation between the k-points): 6.3 min on 4 vCPUs (Intel Xeon)."]}}